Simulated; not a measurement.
{"formula": "K2PaU2Se6", "space_group": "C2/m", "property": "orbital make-up of the electronic states", "method": {"name": "r²SCAN+rVV10, with Löwdin's projections of the states", "program": "our DFT code", "known_error": "In our tests on 61 crystals, our DFT code and VASP agreed within 0.05 eV on a centre and 1 point on a share nine times in ten, but another choice of orbitals often changes a share by 10 to 60% of itself, and typically moves a centre by 0.1 eV, or by 0.3 for an early metal's d and 0.7 for a metal's p."}, "notes": ["Our DFT code projects the states on free atoms' orbitals, made orthogonal by Löwdin's method, and our own script averages over energy, so counts and shares are approximate.", "A shell's centre is the mean energy of the middle 80% of its filled states, over all its element's atoms, and its marks are the means around their 10% and 90% points. Its count includes its share of the bonds, so a formally empty shell has one too.", "Energies are from the valence-band top, and states are counted down to −12 eV, or −17 for K 3p, Pa 6d, U 6d and Se 4p. A shell may have gaps between its marks, so its centre is a mean and needn't be a level. Weight in a distant band can pull a mark far out, and the centre too.", "In reality the 5f states of Pa and U are much changed by spin–orbit coupling and by correlation, which are left out, so their figures are only a rough guide.", "The shares of the highest filled and the lowest empty state are means over any states that are degenerate with them. Those within 0.3 eV can differ, since a flatter band nearby can outweigh that state.", "The rest of the states lies in shells that aren't named, such as most elements' outer s, or in no orbital, as between the atoms. Most metals' empty p shells aren't projected on, so their neighbours' counts and shares take in part of that weight.", "The d shells of Pa and U are wide enough to take in part of the neighbours' states, so their weight in the filled states can be too high.", "These states are calculated without spin–orbit coupling, which would split Se 4p, and could mix or swap the make-up of the band edges.", "The remaining notes are on the crystal's structure and ground state.", "Few compounds of Pa have been made, so a missing competing phase is likelier than usual.", "A partly filled 5f shell has several states in r²SCAN, and a calculation can end in one that is up to 0.1 eV per atom above the lowest, with another gap and another ranking of the magnetic orders.", "The ground state's moments on protactinium and uranium are the spins alone, without the orbital moments that spin–orbit coupling brings. The real moments on protactinium and uranium, and their order, may be quite different, or they may vanish.", "r²SCAN puts the filled 5f levels of protactinium and uranium too high and the empty ones too low, so the real gap may be much wider than r²SCAN's.", "The ground state's two gaps alone don't show whether spin–orbit coupling has inverted the bands.", "With spin–orbit coupling a gap in r²SCAN+rVV10 is usually too narrow, unless the bands are inverted, so it needn't be nearer the real one than the gap without.", "r²SCAN+rVV10 can choose the wrong magnetic order, or give one to a crystal that really has none."], "caution": "The crystal's structure or ground state is in some doubt; see the notes after the results.", "values": {"filled_shells": {"K 3p": {"electrons_per_atom": 6.0, "centre_eV": -14.81, "lower_mark_eV": -14.9, "upper_mark_eV": -14.6}, "Pa 6d": {"electrons_per_atom": 2.4, "centre_eV": null, "lower_mark_eV": null, "upper_mark_eV": -2.2}, "Pa 5f": {"electrons_per_atom": 1.8, "centre_eV": -0.95, "lower_mark_eV": -3.1, "upper_mark_eV": 0.0}, "U 6d": {"electrons_per_atom": 2.0, "centre_eV": null, "lower_mark_eV": null, "upper_mark_eV": -2.4}, "U 5f": {"electrons_per_atom": 3.1, "centre_eV": -0.45, "lower_mark_eV": -2.3, "upper_mark_eV": -0.1}, "Se 4p": {"electrons_per_atom": 4.6, "centre_eV": -3.23, "lower_mark_eV": -4.3, "upper_mark_eV": -2.4}}, "shares_within_0.3_eV_of_the_valence_band_top_percent": {"U 5f": 63, "Pa 5f": 26, "Se 4p": 4, "U 6d": 3, "Pa 6d": 3, "the rest": 1}, "shares_within_0.3_eV_of_the_conduction_band_bottom_percent": {"Pa 5f": 38, "U 6d": 31, "U 5f": 9, "Pa 6d": 9, "Se 4p": 7, "the rest": 6}, "shares_of_the_highest_filled_state_percent": {"U 5f": 79, "Pa 5f": 11, "Se 4p": 8, "U 6d": 2, "the rest": 1}, "shares_of_the_lowest_empty_state_percent": {"U 6d": 53, "Pa 6d": 23, "Se 4p": 13, "the rest": 10}, "other_spins_edge_below_the_valence_band_top_eV": 2.15, "other_spins_edge_above_the_conduction_band_bottom_eV": 0.47, "top_and_bottom_have_opposite_spins": false}, "structure": {"cell": {"a": 7.322, "b": 12.622, "c": 8.088, "beta": 107.56}, "sites": [["K", "4g", 0, 0.1683, 0], ["Pa", "2c", 0, 0, 0.5], ["U", "4h", 0, 0.3343, 0.5], ["Se", "4i", 0.2555, 0, 0.2902], ["Se", "8j", 0.2333, 0.164, 0.709]], "relaxed_in": "r²SCAN+rVV10", "starting_structure": "a calculated one from the Alexandria database"}, "ground_state": {"method": "r²SCAN+rVV10", "program": "our DFT code", "energy_above_hull_meV_per_atom": 32, "magnetic_order": "ferromagnetic", "kind_of_order_is_decided_in_this_method": false}, "notes_on_the_results": {"notes": ["Part of Pa 6d lies far down, among the s bands, which pull its lower mark down to −13.2 eV, and can pull its centre too, which comes out at −4.68 eV, so neither is given as a value.", "Part of U 6d lies far down, among the s bands, which pull its lower mark down to −13.2 eV, and can pull its centre too, which comes out at −4.54 eV, so neither is given as a value.", "The highest energy at which K 3p holds most of the states is −14.72 eV, and the next band begins 0.80 eV above that.", "The remaining notes are on the crystal's structure and ground state.", "The magnetic order is undecided, since the lowest states are too close to rank with confidence.", "The gap depends on the order: in r²SCAN+rVV10 and on the same k-points, another state, with opposed spins and no net moment, has a gap that is 0.09 eV wider."]}, "run_times": {"this_property": ["Our DFT code, r²SCAN+rVV10 single point with density of states (11 atoms, 100 k-points, 648-point k-mesh for the density of states, spin-polarised): 3.5 min on 16 vCPUs (Intel Xeon)."]}}